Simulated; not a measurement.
{"formula": "CrTi2Se4", "space_group": "C2/m", "property": "magnetic ground state among collinear orders", "method": {"name": "r²SCAN", "program": "dft", "known_error": "On metals of V to Ni other than oxides and halides in our tests, it told rightly whether a magnet has a net moment or is an antiferromagnet in 82 of 96, made strong magnets' net moments 14% too large on average, and gave moments to 13 of 22 that have no magnetic order. Its competing phases and elements may have used one too. Put on one zero, their energies agreed within 0.13 meV per atom in nine of ten, but about one magnetic run in fifty ended in another state."}, "notes": ["The moments are spins alone, and a site's is that within a sphere whose radius is about 0.4 of its atom's shortest bond.", "A label such as Se1 counts that element's sites, in the structure's order.", "The polarisation is averaged over about 0.1 eV.", "Moments that are too large can reverse the polarisation's sign, as they do in iron.", "In our tests r²SCAN made most magnetic metals' net moments too large, a few by over half. A weak moment can be several times too large, and even a large one may not be real.", "Without a U, r²SCAN can turn an insulating sulfide or selenide with moments into a metal, as r²SCAN did GaV₄S₈ in our tests, though most such metals had no gap in HSE06 either."], "caution": "Some of these results are doubtful; see the notes after them.", "structure": {"cell": {"a": 13.482, "b": 3.613, "c": 6.483, "beta": 115.59}, "sites": [["Cr", "2a", 0, 0, 0], ["Ti", "4i", 0.259, 0, 0.2977], ["Se", "4i", 0.1144, 0, 0.4526], ["Se", "4i", 0.3643, 0, 0.0195]], "relaxed_in": "r²SCAN", "starting_structure": "a calculated one from the Materials Project"}, "values": {"magnetic_order": "ferromagnetic", "kind_of_order_is_decided_in_this_method": true, "net_moment_μB_per_formula_unit": 5.99, "magnetisation_T": 0.49, "site_moments_μB": {"Cr": 3.44, "Ti": 0.94, "Se1": -0.06, "Se2": -0.08}, "spin_polarisation_at_fermi_level_percent": 88, "list_of_orders": [{"order": "parallel spins", "energy_meV_per_magnetic_atom": -15.2}, {"order": "spins opposed in half of the Cr–Cr pairs at 3.59 Å, half at 6.40 Å and 3/4 at 6.98 Å (0.5 μB on Ti)", "energy_meV_per_magnetic_atom": -1.4}, {"order": "spins opposed in half of the Cr–Cr pairs at 3.59 Å, none at 6.40 Å and 3/4 at 6.98 Å (0.6 μB on only 3/4 of the Ti)", "energy_meV_per_magnetic_atom": -0.2}, {"order": "parallel spins on Cr with Ti opposed (0.5 μB on Ti)", "energy_meV_per_magnetic_atom": 0}, {"order": "spins opposed in all of the Cr–Cr pairs at 3.59 Å, none at 6.40 Å and half at 6.98 Å (0.5 μB on Ti)", "energy_meV_per_magnetic_atom": 10.4}]}, "ground_state": {"method": "r²SCAN", "program": "dft", "energy_above_hull_meV_per_atom": 0}, "notes_on_the_results": {"notes": ["By their coarse meshes of k-points, the list's energies can be several meV off.", "This is the lowest state found from ten collinear starts. The list's distances and energies, per Cr or Ti atom, are from rougher runs with fewer k-points, on the structure relaxed from parallel spins. With the two compared states relaxed and with the full k-points, the best other state (spins opposed in none of the pairs at 3.59 Å, all at 6.40 Å and all at 6.98 Å) lies 24 meV per Cr or Ti atom higher. The list leaves out further states, from +1.7 up.", "The minority spin has a gap of 1.00 eV, with the Fermi level within 0.05 eV of its upper edge."]}}